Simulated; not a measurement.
{"formula": "MgVP2O7", "space_group": "P2_1/c", "property": "band gap", "method": {"name": "HSE06, without phonons or spin–orbit coupling", "program": "dft", "known_error": "In our tests on seven magnetic oxides of Ti or V, HSE06's gap was 0.9 to 2.2 eV wider than the measured one."}, "notes": ["Excitations within a partly filled d shell can absorb light far below this gap.", "The remaining notes are on the crystal's structure and ground state.", "r²SCAN+U can choose the wrong magnetic order, or give one to a crystal that really has none."], "structure": {"cell": {"a": 7.021, "b": 8.442, "c": 9.075, "beta": 113.25}, "sites": [["Mg", "4e", 0.1936, 0.0573, 0.315], ["V", "4e", 0.2667, 0.075, 0.8949], ["P", "4e", 0.0293, 0.72, 0.9657], ["P", "4e", 0.4346, 0.7305, 0.2508], ["O", "4e", 0.0186, 0.0897, 0.6598], ["O", "4e", 0.0462, 0.617, 0.3994], ["O", "4e", 0.1219, 0.2229, 0.4511], ["O", "4e", 0.2491, 0.665, 0.0927], ["O", "4e", 0.3829, 0.2356, 0.3009], ["O", "4e", 0.3733, 0.6127, 0.7954], ["O", "4e", 0.4699, 0.6017, 0.3766]], "relaxed_in": "r²SCAN+U (U = 1 eV on V)", "starting_structure": "a calculated one from the Materials Project"}, "values": {"band_gap_eV": 4.11, "gap_type": "direct", "valence_top_at": "Γ", "conduction_bottom_at": "Γ", "least_direct_gap_eV": 4.11, "sizes_of_the_largest_moments_within_atomic_spheres_μB": {"V": 2.28}}, "ground_state": {"method": "r²SCAN+U", "program": "dft", "energy_above_hull_meV_per_atom": 9, "band_gap_eV": 3.17, "magnetic_order": "antiferromagnetic"}, "run_times": {"this_property": ["HSE06 single point with band energies (44 atoms, 12 k-points, bands at 6 k-points, spin-polarised): 96 s on 16 vCPUs (AMD EPYC)."]}}